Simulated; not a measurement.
{"material": "Ge/Si₀.₃₄₃₇₅Ge₀.₆₂₅Sn₀.₀₃₁₂₅ on Ge(110)", "family": "junctions of silicon, germanium and tin", "design": {"substrate": "Ge", "face": "110", "first": "Ge", "second": "Si0.34375Ge0.625Sn0.03125"}, "junction": "Ge/Si₀.₃₄₃₇₅Ge₀.₆₂₅Sn₀.₀₃₁₂₅ on Ge(110)", "substrate": "Ge", "face": "110", "method": "VASP. Each layer is strained to the substrate's lattice and relaxed in r²SCAN+rVV10. Its band edges are HSE06's, plus the shift that spin–orbit coupling gives the valence edge in r²SCAN. A superlattice of the two, relaxed in r²SCAN, lines them up. An alloy's conduction edge is the centre of its lowest unfolded valley. Its valence edge comes from the centre of its cell's three top levels, split again by the standard three-band formula, with its parents' calculated splitting under this strain and the cell's own strength of spin–orbit coupling.", "check_against_measurements": {"summary": "Against 19 measured junctions on (001), the barrier for holes missed by 0.10 eV on average, which passed narrowly. Most were measured by only one laboratory each, 17 have pure silicon as one side, and only three differ in tin, by up to 10%. The four barriers for electrons all join silicon to alloys with at most 35% germanium, so those in germanium-rich or tin alloys are unchecked, as are junctions of germanium with its tin alloys, the (110) face and the gaps.", "properties": {"barrier for holes": {"bar": "met", "least_change_taken_as_resolved": "0.2 eV"}, "barrier for electrons": {"bar": "missed, with only four measured junctions against the six needed, though those were 0.05 eV off on average", "least_change_taken_as_resolved": "0.2 eV"}}}, "limits": "The atoms are at rest and the interfaces abrupt. Each layer is taken as coherent and uniform, whether or not it could be grown so. This method's gaps are mostly too small, by up to about 0.3 eV in cubic III–V compounds, 0.5 in cubic II–VI ones and 0.9 in ZnO, so it can close a narrow gap that is really open. Against the centre of the top levels in cells of 256 atoms, in r²SCAN without spin–orbit coupling, an alloy's valence edge was mostly within 0.04 eV, but up to 0.12 too low in alloys of very unlike anions, whose highest, partly localised level lay up to 0.18 above it. The small cell also mixes the valleys, so the conduction edge can lie 0.3 eV above the cell's lowest level, and is then uncertain by about 0.1.", "definition": "A barrier is the step in energy that a carrier meets in passing from the first layer into the second, as the mean of the superlattice's two interfaces. For electrons it is the second layer's conduction edge less the first's, and for holes the first layer's valence edge less the second's.", "barriers_eV": {"HSE06": {"electrons": -0.016, "holes": 0.149}, "HSE06 with spin–orbit coupling": {"electrons": -0.016, "holes": 0.193}}, "alignment_as_calculated": "of type II, with electrons in the second layer and holes in the first, whose edges lie 0.70 eV apart, though its smaller barrier is near enough to zero for the method's error to change the type", "first_layer": {"material": "Ge", "cell": "four atoms", "unstrained_a_by_Vegards_law_A": 5.65, "mean_strain_in_plane_percent": 0.0, "strain_along_growth_axis_percent": -0.0, "mean_tensile_stress_in_plane_GPa": -0.1, "mean_bond_lengths_A": {"Ge–Ge": 2.447}, "band_gap_eV": {"HSE06": 0.812, "HSE06 with spin–orbit coupling": 0.716}, "HSE06_valleys_above_conduction_edge_eV": {"L": [-0.0, -0.0, 0.0, 0.0], "Γ": [0.09], "Δ": [0.24, 0.24, 0.24], "X": [0.44, 0.44, 0.44]}, "r2SCAN_splitting_of_top_two_valence_bands_eV": 0.0, "structure_before_relaxing": {"cell_A": [[3.995, 0.0, 0.0], [0.0, 5.65, 0.0], [0.0, 0.0, 3.995]], "symbols": ["Ge", "Ge", "Ge", "Ge"], "positions_A": [[0.0, 0.0, 0.999], [0.0, 1.412, 2.996], [1.998, 2.825, 2.996], [1.998, 4.238, 0.999]]}, "structure_after_relaxing": {"cell_A": [[3.995, 0.0, 0.0], [0.0, 5.65, 0.0], [0.0, 0.0, 3.995]], "symbols": ["Ge", "Ge", "Ge", "Ge"], "positions_A": [[0.0, 0.0, 0.999], [0.0, 1.412, 2.996], [1.998, 2.825, 2.996], [1.998, 4.238, 0.999]]}}, "second_layer": {"material": "Si0.34375Ge0.625Sn0.03125", "cell": "one special quasirandom structure of 32 atoms", "unstrained_a_by_Vegards_law_A": 5.603, "mean_strain_in_plane_percent": 0.84, "strain_along_growth_axis_percent": -0.53, "mean_tensile_stress_in_plane_GPa": 1.7, "mean_bond_lengths_A": {"Ge–Ge": 2.454, "Ge–Sn": 2.572, "Si–Ge": 2.417, "Si–Si": 2.383, "Si–Sn": 2.531}, "band_gap_eV": {"HSE06": 0.945, "HSE06 with spin–orbit coupling": 0.893}, "HSE06_valleys_above_conduction_edge_eV": {"Δ": [0.0, 0.0, 0.0], "L": [0.04, 0.03, 0.2, 0.16], "X": [0.1, 0.1, 0.07], "Γ": [0.66]}, "splitting_of_top_two_valence_bands_from_its_parents_under_this_strain_eV": 0.075, "small_cells_own_highest_level_above_the_valence_edge_eV": 0.012, "structure_before_relaxing": {"cell_A": [[7.99, 0.0, 0.0], [0.0, 11.3, 0.0], [0.0, 0.0, 7.884]], "symbols": ["Ge", "Si", "Si", "Ge", "Sn", "Ge", "Ge", "Si", "Ge", "Si", "Ge", "Ge", "Si", "Ge", "Si", "Ge", "Ge", "Si", "Ge", "Si", "Ge", "Ge", "Si", "Si", "Ge", "Si", "Ge", "Ge", "Ge", "Ge", "Ge", "Ge"], "positions_A": [[0.0, 0.0, 0.986], [0.0, 1.412, 2.957], [1.998, 2.825, 2.957], [1.998, 4.238, 0.986], [0.0, 0.0, 4.928], [0.0, 1.412, 6.899], [1.998, 2.825, 6.899], [1.998, 4.238, 4.928], [0.0, 5.65, 0.986], [0.0, 7.062, 2.957], [1.998, 8.475, 2.957], [1.998, 9.888, 0.986], [0.0, 5.65, 4.928], [0.0, 7.062, 6.899], [1.998, 8.475, 6.899], [1.998, 9.888, 4.928], [3.995, 0.0, 0.986], [3.995, 1.412, 2.957], [5.993, 2.825, 2.957], [5.993, 4.238, 0.986], [3.995, 0.0, 4.928], [3.995, 1.412, 6.899], [5.993, 2.825, 6.899], [5.993, 4.238, 4.928], [3.995, 5.65, 0.986], [3.995, 7.062, 2.957], [5.993, 8.475, 2.957], [5.993, 9.888, 0.986], [3.995, 5.65, 4.928], [3.995, 7.062, 6.899], [5.993, 8.475, 6.899], [5.993, 9.888, 4.928]]}, "structure_after_relaxing": {"cell_A": [[7.99, 0.0, 0.0], [0.0, 11.3, 0.0], [0.0, 0.0, 7.882]], "symbols": ["Ge", "Si", "Si", "Ge", "Sn", "Ge", "Ge", "Si", "Ge", "Si", "Ge", "Ge", "Si", "Ge", "Si", "Ge", "Ge", "Si", "Ge", "Si", "Ge", "Ge", "Si", "Si", "Ge", "Si", "Ge", "Ge", "Ge", "Ge", "Ge", "Ge"], "positions_A": [[0.006, 0.04, 1.013], [0.028, 1.53, 2.876], [2.008, 2.831, 2.969], [2.016, 4.244, 1.026], [0.003, 0.016, 4.905], [-0.033, 1.538, 6.976], [2.008, 2.885, 6.88], [1.972, 4.244, 4.884], [-0.022, 5.632, 1.01], [-0.008, 7.015, 2.983], [2.008, 8.382, 2.944], [1.994, 9.872, 0.971], [0.003, 5.612, 4.899], [0.027, 7.043, 6.865], [2.01, 8.44, 6.909], [2.084, 9.794, 4.944], [3.989, 0.03, 1.012], [3.967, 1.453, 2.962], [5.981, 2.849, 2.944], [5.978, 4.248, 0.971], [3.993, 0.016, 4.898], [4.025, 1.462, 6.888], [5.981, 2.907, 6.905], [6.017, 4.251, 4.937], [4.022, 5.632, 1.013], [4.003, 7.019, 2.945], [5.982, 8.388, 2.947], [5.997, 9.899, 1.008], [3.991, 5.613, 4.9], [3.968, 7.043, 6.912], [5.98, 8.45, 6.906], [5.906, 9.821, 4.905]]}}, "superlattice_before_relaxing": {"cell_A": [[7.99, 0.0, 0.0], [0.0, 11.3, 0.0], [0.0, 0.0, 31.744]], "symbols": ["Ge", "Ge", "Ge", "Ge", "Ge", "Ge", "Ge", "Ge", "Ge", "Ge", "Ge", "Ge", "Ge", "Ge", "Ge", "Ge", "Ge", "Ge", "Ge", "Ge", "Ge", "Ge", "Ge", "Ge", "Ge", "Ge", "Ge", "Ge", "Ge", "Ge", "Ge", "Ge", "Ge", "Ge", "Ge", "Ge", "Ge", "Ge", "Ge", "Ge", "Ge", "Ge", "Ge", "Ge", "Ge", "Ge", "Ge", "Ge", "Ge", "Ge", "Ge", "Ge", "Ge", "Ge", "Ge", "Ge", "Ge", "Ge", "Ge", "Ge", "Ge", "Ge", "Ge", "Ge", "Ge", "Si", "Si", "Ge", "Sn", "Ge", "Ge", "Si", "Ge", "Si", "Ge", "Ge", "Si", "Ge", "Si", "Ge", "Ge", "Si", "Ge", "Si", "Ge", "Ge", "Si", "Si", "Ge", "Si", "Ge", "Ge", "Ge", "Ge", "Ge", "Ge", "Ge", "Si", "Si", "Ge", "Sn", "Ge", "Ge", "Si", "Ge", "Si", "Ge", "Ge", "Si", "Ge", "Si", "Ge", "Ge", "Si", "Ge", "Si", "Ge", "Ge", "Si", "Si", "Ge", "Si", "Ge", "Ge", "Ge", "Ge", "Ge", "Ge"], "positions_A": [[7.99, 0.0, 0.999], [7.99, 1.412, 2.996], [1.998, 2.825, 2.996], [1.998, 4.238, 0.999], [7.99, 0.0, 4.994], [7.99, 1.412, 6.992], [1.998, 2.825, 6.992], [1.998, 4.238, 4.994], [7.99, 0.0, 8.989], [7.99, 1.412, 10.987], [1.998, 2.825, 10.987], [1.998, 4.238, 8.989], [7.99, 0.0, 12.984], [7.99, 1.412, 14.982], [1.998, 2.825, 14.982], [1.998, 4.238, 12.984], [7.99, 5.65, 0.999], [7.99, 7.062, 2.996], [1.998, 8.475, 2.996], [1.998, 9.888, 0.999], [7.99, 5.65, 4.994], [7.99, 7.062, 6.992], [1.998, 8.475, 6.992], [1.998, 9.888, 4.994], [7.99, 5.65, 8.989], [7.99, 7.062, 10.987], [1.998, 8.475, 10.987], [1.998, 9.888, 8.989], [7.99, 5.65, 12.984], [7.99, 7.062, 14.982], [1.998, 8.475, 14.982], [1.998, 9.888, 12.984], [3.995, 0.0, 0.999], [3.995, 1.412, 2.996], [5.993, 2.825, 2.996], [5.993, 4.238, 0.999], [3.995, 0.0, 4.994], [3.995, 1.412, 6.992], [5.993, 2.825, 6.992], [5.993, 4.238, 4.994], [3.995, 0.0, 8.989], [3.995, 1.412, 10.987], [5.993, 2.825, 10.987], [5.993, 4.238, 8.989], [3.995, 0.0, 12.984], [3.995, 1.412, 14.982], [5.993, 2.825, 14.982], [5.993, 4.238, 12.984], [3.995, 5.65, 0.999], [3.995, 7.062, 2.996], [5.993, 8.475, 2.996], [5.993, 9.888, 0.999], [3.995, 5.65, 4.994], [3.995, 7.062, 6.992], [5.993, 8.475, 6.992], [5.993, 9.888, 4.994], [3.995, 5.65, 8.989], [3.995, 7.062, 10.987], [5.993, 8.475, 10.987], [5.993, 9.888, 8.989], [3.995, 5.65, 12.984], [3.995, 7.062, 14.982], [5.993, 8.475, 14.982], [5.993, 9.888, 12.984], [0.006, 0.04, 16.994], [0.028, 1.53, 18.857], [2.008, 2.831, 18.949], [2.016, 4.244, 17.006], [0.003, 0.016, 20.885], [7.957, 1.538, 22.957], [2.008, 2.885, 22.861], [1.972, 4.244, 20.865], [7.968, 5.632, 16.99], [7.983, 7.015, 18.963], [2.008, 8.382, 18.925], [1.994, 9.872, 16.952], [0.003, 5.612, 20.879], [0.027, 7.043, 22.846], [2.01, 8.44, 22.89], [2.084, 9.794, 20.925], [3.989, 0.03, 16.993], [3.967, 1.453, 18.942], [5.981, 2.849, 18.925], [5.978, 4.248, 16.951], [3.993, 0.016, 20.878], [4.025, 1.462, 22.869], [5.981, 2.907, 22.885], [6.017, 4.251, 20.918], [4.022, 5.632, 16.994], [4.003, 7.019, 18.925], [5.982, 8.388, 18.928], [5.997, 9.899, 16.988], [3.991, 5.613, 20.88], [3.968, 7.043, 22.892], [5.98, 8.45, 22.886], [5.906, 9.821, 20.886], [0.006, 0.04, 24.876], [0.028, 1.53, 26.739], [2.008, 2.831, 26.831], [2.016, 4.244, 24.888], [0.003, 0.016, 28.767], [7.957, 1.538, 30.839], [2.008, 2.885, 30.742], [1.972, 4.244, 28.747], [7.968, 5.632, 24.872], [7.983, 7.015, 26.845], [2.008, 8.382, 26.807], [1.994, 9.872, 24.833], [0.003, 5.612, 28.761], [0.027, 7.043, 30.728], [2.01, 8.44, 30.772], [2.084, 9.794, 28.806], [3.989, 0.03, 24.874], [3.967, 1.453, 26.824], [5.981, 2.849, 26.806], [5.978, 4.248, 24.833], [3.993, 0.016, 28.76], [4.025, 1.462, 30.751], [5.981, 2.907, 30.767], [6.017, 4.251, 28.799], [4.022, 5.632, 24.875], [4.003, 7.019, 26.807], [5.982, 8.388, 26.809], [5.997, 9.899, 24.87], [3.991, 5.613, 28.762], [3.968, 7.043, 30.774], [5.98, 8.45, 30.768], [5.906, 9.821, 28.768]]}, "superlattice_after_relaxing": {"cell_A": [[7.99, 0.0, 0.0], [0.0, 11.3, 0.0], [0.0, 0.0, 31.744]], "symbols": ["Ge", "Ge", "Ge", "Ge", "Ge", "Ge", "Ge", "Ge", "Ge", "Ge", "Ge", "Ge", "Ge", "Ge", "Ge", "Ge", "Ge", "Ge", "Ge", "Ge", "Ge", "Ge", "Ge", "Ge", "Ge", "Ge", "Ge", "Ge", "Ge", "Ge", "Ge", "Ge", "Ge", "Ge", "Ge", "Ge", "Ge", "Ge", "Ge", "Ge", "Ge", "Ge", "Ge", "Ge", "Ge", "Ge", "Ge", "Ge", "Ge", "Ge", "Ge", "Ge", "Ge", "Ge", "Ge", "Ge", "Ge", "Ge", "Ge", "Ge", "Ge", "Ge", "Ge", "Ge", "Ge", "Si", "Si", "Ge", "Sn", "Ge", "Ge", "Si", "Ge", "Si", "Ge", "Ge", "Si", "Ge", "Si", "Ge", "Ge", "Si", "Ge", "Si", "Ge", "Ge", "Si", "Si", "Ge", "Si", "Ge", "Ge", "Ge", "Ge", "Ge", "Ge", "Ge", "Si", "Si", "Ge", "Sn", "Ge", "Ge", "Si", "Ge", "Si", "Ge", "Ge", "Si", "Ge", "Si", "Ge", "Ge", "Si", "Ge", "Si", "Ge", "Ge", "Si", "Si", "Ge", "Si", "Ge", "Ge", "Ge", "Ge", "Ge", "Ge"], "positions_A": [[7.989, 0.013, 1.02], [7.991, 1.402, 3.024], [1.995, 2.82, 2.994], [2.004, 4.257, 1.014], [7.99, 0.007, 5.019], [7.99, 1.426, 7.003], [1.998, 2.837, 6.993], [1.998, 4.243, 4.988], [7.99, 0.01, 8.992], [7.991, 1.424, 10.984], [1.999, 2.837, 10.995], [1.999, 4.246, 8.993], [7.988, 0.009, 12.971], [7.986, 1.413, 14.964], [1.997, 2.822, 14.989], [2.0, 4.247, 12.998], [7.988, 5.658, 0.982], [7.988, 7.076, 2.98], [1.994, 8.497, 2.978], [1.995, 9.875, 0.942], [7.99, 5.658, 4.981], [7.99, 7.065, 6.989], [1.998, 8.48, 6.989], [1.996, 9.895, 4.99], [7.991, 5.657, 8.993], [7.991, 7.069, 10.996], [1.998, 8.485, 10.99], [1.997, 9.895, 8.988], [7.989, 5.661, 13.002], [7.986, 7.063, 15.013], [1.995, 8.484, 14.995], [1.996, 9.895, 12.992], [3.995, 0.009, 0.969], [3.993, 1.406, 2.985], [5.994, 2.821, 2.975], [5.982, 4.241, 0.971], [3.995, 0.007, 4.994], [3.995, 1.422, 6.992], [5.992, 2.838, 6.988], [5.991, 4.242, 4.976], [3.995, 0.01, 8.993], [3.995, 1.42, 10.996], [5.992, 2.836, 10.998], [5.992, 4.245, 8.993], [3.999, 0.007, 12.997], [4.0, 1.414, 15.002], [5.995, 2.847, 15.022], [5.991, 4.245, 13.005], [3.995, 5.657, 1.034], [3.996, 7.088, 3.007], [5.995, 8.496, 3.0], [5.994, 9.888, 0.987], [3.994, 5.661, 4.994], [3.995, 7.066, 6.996], [5.992, 8.479, 6.995], [5.994, 9.896, 5.004], [3.995, 5.658, 8.994], [3.995, 7.07, 10.99], [5.993, 8.481, 10.986], [5.993, 9.895, 8.99], [3.997, 5.665, 12.992], [4.001, 7.077, 14.99], [5.997, 8.498, 14.989], [5.995, 9.893, 12.981], [0.007, 0.027, 16.973], [0.026, 1.539, 18.827], [2.008, 2.833, 18.95], [2.009, 4.226, 16.992], [0.003, 0.011, 20.857], [7.957, 1.524, 22.943], [2.007, 2.874, 22.858], [1.97, 4.237, 20.868], [7.967, 5.624, 17.009], [7.984, 7.003, 18.979], [2.011, 8.361, 18.942], [1.996, 9.883, 17.007], [0.003, 5.604, 20.89], [0.028, 7.038, 22.848], [2.01, 8.435, 22.893], [2.086, 9.787, 20.93], [3.989, 0.022, 17.024], [3.968, 1.459, 18.954], [5.979, 2.852, 18.945], [5.986, 4.244, 16.98], [3.993, 0.011, 20.879], [4.027, 1.455, 22.869], [5.983, 2.897, 22.888], [6.019, 4.246, 20.933], [4.022, 5.627, 16.962], [4.001, 6.996, 18.916], [5.979, 8.368, 18.924], [5.995, 9.898, 17.0], [3.992, 5.601, 20.879], [3.968, 7.037, 22.887], [5.981, 8.444, 22.882], [5.905, 9.812, 20.877], [0.007, 0.031, 24.871], [0.027, 1.519, 26.74], [2.007, 2.819, 26.823], [2.015, 4.235, 24.884], [0.006, 0.011, 28.781], [7.962, 1.538, 30.861], [2.01, 2.888, 30.736], [1.97, 4.233, 28.733], [7.967, 5.624, 24.868], [7.982, 7.008, 26.837], [2.009, 8.372, 26.803], [1.995, 9.864, 24.834], [0.004, 5.6, 28.743], [0.031, 7.041, 30.696], [2.012, 8.43, 30.757], [2.086, 9.788, 28.798], [3.99, 0.022, 24.871], [3.967, 1.446, 26.815], [5.982, 2.839, 26.795], [5.98, 4.239, 24.829], [3.99, 0.011, 28.748], [4.023, 1.462, 30.732], [5.982, 2.888, 30.731], [6.019, 4.242, 28.781], [4.023, 5.623, 24.871], [4.004, 7.01, 26.804], [5.982, 8.381, 26.809], [5.997, 9.89, 24.867], [3.99, 5.597, 28.755], [3.962, 7.028, 30.766], [5.976, 8.427, 30.761], [5.905, 9.816, 28.769]]}, "run_times": ["r²SCAN+rVV10 relaxation of a strained layer in VASP, 2 runs (4 to 32 atoms): 65 to 1,717 s each on 16 vCPUs (AMD EPYC, Intel Xeon).", "r²SCAN and HSE06 levels of a strained layer in VASP, 2 runs (4 to 32 atoms): 246 to 2,408 s each on 16 vCPUs (AMD EPYC, Intel Xeon).", "r²SCAN levels of a strained layer, without and with spin–orbit coupling, in VASP, 2 runs (4 to 32 atoms): 62 to 816 s each on 16 vCPUs (AMD EPYC, Intel Xeon).", "r²SCAN relaxation of the superlattice in VASP (128 atoms): 3,162 s on 60 vCPUs (AMD EPYC)."]}